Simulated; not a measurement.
{"formula": "Pd3(AsO4)2", "space_group": "P-1", "property": "effective masses", "method": {"name": "r²SCAN without spin–orbit coupling or phonons, as the bare bands' conductivity masses, averaged over each edge's carriers at 300 K", "program": "The DFT code and BoltzTraP2 26.3.1"}, "notes": ["A carrier's mass is the harmonic mean over directions.", "The distance to the next band is the least at one k-point, among the states within 0.1 eV of the edge.", "Coordinates of k are in the reciprocal axes of the conventional cell."], "caution": "Some of these results are doubtful; see the notes after them.", "values": {"electron_mass_mₑ": 2.0, "electron_masses_by_direction_mₑ": {"at 16° from c": 1.0, "at 27° from the normal to the bc plane": 2.2, "at 13° from [110]": 30}, "electron_density_of_states_mass_mₑ": 5.4, "effective_density_of_conduction_states_at_300_K_per_cm3": 3.1e+20, "conduction_bottom_at": "near k = (0.28, 0.14, 0.03)", "distance_to_the_next_conduction_band_eV": 0.41, "hole_mass_mₑ": 5.9, "hole_masses_by_direction_mₑ": {"at 12° from [101]": 3.2, "at 23° from [10−1]": 6.7, "at 3° from the normal to the ac plane": 23}, "hole_density_of_states_mass_mₑ": 8.4, "effective_density_of_valence_states_at_300_K_per_cm3": 6.1e+20, "valence_top_at": "zone-boundary point k = (0.5, 0.5, 0)", "distance_to_the_next_valence_band_eV": 0.26}, "structure": {"cell": {"a": 5.269, "b": 6.293, "c": 6.382, "alpha": 75.84, "beta": 88.47, "gamma": 64.9}, "sites": [["Pd", "1a", 0, 0, 0], ["Pd", "2i", 0.253, 0.182, 0.3327], ["As", "2i", 0.3353, 0.3143, 0.7938], ["O", "2i", 0.1392, 0.5908, 0.6369], ["O", "2i", 0.1648, 0.2322, 0.0152], ["O", "2i", 0.3542, 0.7026, 0.1326], ["O", "2i", 0.3597, 0.0973, 0.6572]], "relaxed_in": "r²SCAN", "starting_structure": "a calculated one from the Open Quantum Materials Database"}, "ground_state": {"method": "r²SCAN", "program": "dft", "energy_above_hull_meV_per_atom": 72, "magnetic_order": "none"}, "notes_on_the_results": {"notes": ["The conduction band comes within 0.02 eV of its bottom at the zone-boundary point k = (0.5, 0.5, 0) too.", "The gap of these bands, 0.99 eV, is well under HSE06's with spin–orbit coupling, 2.54, so their edges may be other states than the real ones, or have other shapes.", "The remaining notes are on the crystal's structure and ground state.", "In our tests on compounds of Rh, Ir, Pd, Pt or Au with oxygen or a halogen, so narrow a gap in r²SCAN was typically 45 to 65% narrower than HSE06's, which may itself be too wide."], "on_the_method": {"known_error": "We have no test on bands as narrow as its holes', whose masses depend strongly on the functional, and whose real carriers often hop as small polarons."}}, "run_times": {"this_property": ["r²SCAN single point with band energies, 5 runs (13 atoms, 120 k-points): from 13 s (bands at 170 k-points) to 17 s (bands at 300 k-points) on 16 vCPUs (AMD EPYC), summing to 71 s.", "r²SCAN single point with band energies (13 atoms, 120 k-points, bands at 1 k-point): 19 s on 4 vCPUs (AMD EPYC).", "BoltzTraP2, band interpolation and Boltzmann transport (13 atoms, 5 bands, 705 irreducible k-points): 10 s on 4 vCPUs (AMD EPYC).", "Together these used 21 vCPU-minutes."]}}